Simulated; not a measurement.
{"formula": "Ba2Sr3CaMg2Si4O16", "space_group": "Pm", "property": "second-order optical susceptibility", "method": {"name": "r²SCAN perturbation theory to third order, for the electrons at low frequency with the ions held", "program": "The DFT code, with our own scripts for the figures over directions", "known_error": "In our tests on 17 crystals with gaps over 1.5 eV in r²SCAN, a main entry was typically 15% from the one measured with infrared light and at worst 3 times it, in NaNO₂, and small entries were far rougher."}, "notes": ["The response has local fields but no excitons, and keeps r²SCAN's own gap, which is about 5.8 eV on its k-mesh, though a mesh can miss the band edges.", "d is half of χ⁽²⁾, in Voigt's notation with x, y and z along a, b and c. Symmetry, and Kleinman's at low frequency, gives the entries that aren't listed, and all change sign in the inverted crystal.", "A powder's d is Kurtz and Perry's root mean square over orientations, which ignores phase matching. The largest d is a size, without its sign.", "Miller's ratio is the powder's d over the cube of the mean linear susceptibility.", "The remaining notes are on the crystal's structure and ground state.", "The gap in r²SCAN is typically 20 to 30% too narrow, by our tests."], "caution": "Some of these results are doubtful; see the notes after them.", "values": {"powder_d_pm_per_V": 0.08, "largest_d_with_pump_and_harmonic_polarised_alike_pm_per_V": 0.12, "light_polarised_for_that_d": "at θ = 64° from z and φ = 58° from x", "d_pm_per_V": {"d33": 0.07, "d32": -0.07, "d12": -0.06, "d13": -0.06, "d11": -0.03, "d31": -0.01}, "refractive_indices_for_light_polarised": {"along c": 1.761, "along b": 1.761, "along a": 1.802}, "miller_ratio_pm_per_V": 0.008}, "structure": {"cell": {"a": 6.969, "b": 5.479, "c": 9.485, "beta": 90}, "sites": [["Ba", "1a", 0, 0, 0], ["Ba", "1b", 0.0003, 0.5, 0.5001], ["Sr", "1a", 0.3411, 0, 0.668], ["Sr", "1a", 0.6612, 0, 0.3333], ["Sr", "1b", 0.341, 0.5, 0.1655], ["Ca", "1b", 0.6681, 0.5, 0.8341], ["Mg", "1a", 0.5004, 0, 0.9987], ["Mg", "1b", 0.5005, 0.5, 0.5017], ["Si", "1a", 0.23, 0, 0.3336], ["Si", "1a", 0.7723, 0, 0.669], ["Si", "1b", 0.2262, 0.5, 0.8332], ["Si", "1b", 0.7723, 0.5, 0.1644], ["O", "1a", 0.0004, 0, 0.3333], ["O", "1a", 0.0016, 0, 0.6675], ["O", "1a", 0.3249, 0, 0.1752], ["O", "1a", 0.6782, 0, 0.8271], ["O", "1b", 0.0016, 0.5, 0.1659], ["O", "1b", 0.3205, 0.5, 0.6749], ["O", "1b", 0.6776, 0.5, 0.3234], ["O", "1b", 0.9941, 0.5, 0.8336], ["O", "2c", 0.3216, 0.2628, 0.9121], ["O", "2c", 0.3242, 0.2375, 0.413], ["O", "2c", 0.6777, 0.2395, 0.5912], ["O", "2c", 0.6781, 0.2641, 0.0836]], "relaxed_in": "r²SCAN", "starting_structure": "a calculated one from the Alexandria database"}, "ground_state": {"method": "r²SCAN", "program": "dft", "energy_above_hull_meV_per_atom": 7, "magnetic_order": "none"}, "notes_on_the_results": {"notes": ["A vibration at Γ is imaginary, at 80i cm⁻¹, so in r²SCAN the crystal would distort, unless zero-point motion or heat holds it. The values are for the structure as it stands."]}, "run_times": {"this_property": ["r²SCAN DFPT Raman tensors and χ⁽²⁾ with their ground state (28 atoms, 18 k-points, 36-point k-mesh for the density and further k-points of its own for the field's response): 3.7 min on 16 vCPUs (Intel Xeon)."]}}